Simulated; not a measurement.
{"formula": "TlHgCl3", "space_group": "Pnma", "property": "band gap under pressure", "method": {"name": "r²SCAN+rVV10, from cells of slightly less and more volume with the shape and atoms relaxed, at 0 K", "program": "dft", "known_error": "In our tests of r²SCAN on nine mostly stiff crystals without moments, the gap's dE/d ln V was on average 1.0 eV from the measured one and its dE/dP 7 meV per GPa, though a soft crystal's error per GPa can be many times that."}, "notes": ["The slopes leave out spin–orbit coupling, which can change them.", "The remaining notes are on the crystal's structure and ground state.", "Without spin–orbit coupling, the gap in r²SCAN+rVV10 of a halide of Tl or Pb is typically about 10% too narrow."], "structure": {"cell": {"a": 8.911, "b": 4.275, "c": 14.072}, "sites": [["Tl", "4c", 0.0601, 0.25, 0.1704], ["Hg", "4c", 0.3268, 0.25, 0.95], ["Cl", "4c", 0.2201, 0.25, 0.7909], ["Cl", "4c", 0.3441, 0.25, 0.5134], ["Cl", "4c", 0.4594, 0.25, 0.1044]], "relaxed_in": "r²SCAN+rVV10", "starting_structure": "a calculated one from the Materials Project"}, "values": {"gap_slope_with_pressure_meV_per_GPa": -266, "gap_slope_with_log_volume_eV": 5.09, "least_direct_gap_slope_with_log_volume_eV": 5.05, "hydrostatic_bulk_modulus_GPa": 19.1}, "ground_state": {"method": "r²SCAN+rVV10", "program": "dft", "energy_above_hull_meV_per_atom": 0, "band_gap_eV": 2.76, "band_gap_with_spin_orbit_eV": 2.73, "magnetic_order": "none"}, "notes_on_the_results": {"notes": ["With 2% less and more volume (steps of 0.02 in ln V), and the shape and atoms relaxed, the pressure changes by +0.41 and −0.35 GPa, which is a bulk modulus of 19.1 GPa. Each 1% of volume changes a by 0.55%, b by 0.48% and c by −0.02%.", "The r²SCAN+rVV10 gap changes by −105 meV when squeezed and by +99 meV when stretched, so dE/d ln V is 5.09 eV and dE/dP is −265.8 meV per GPa.", "The least direct gap changes by −105 meV when squeezed and by +97 meV when stretched, so its dE/d ln V is 5.05 eV and its dE/dP is −264.0 meV per GPa."]}, "run_times": {"this_property": ["r²SCAN+rVV10 relaxation in a fixed cell, 8 runs (20 atoms, 72 k-points): from 14 s (1 step) to 33 s (6 steps) on 16 vCPUs (AMD EPYC), summing to 3.3 min.", "r²SCAN+rVV10 single point with band energies, 3 runs (20 atoms, 16 k-points, bands at 45 k-points): 11 to 17 s each on 16 vCPUs (AMD EPYC), summing to 41 s.", "Together these used 63 vCPU-minutes."]}}